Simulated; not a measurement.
{"formula": "Y3CoCu", "space_group": "C2/m", "property": "altermagnetism and spin splitting", "method": {"name": "r²SCAN", "program": "dft", "known_error": "Its classing of a given order agreed with a second analysis for all 137 antiferromagnets in our tests, so it is as sure as the calculated order and structure."}, "notes": ["The remaining notes are on the crystal's structure and ground state.", "r²SCAN puts the magnetic metals Cr, Fe and Co too low in energy beside many of their compounds, so one that has been made can seem unstable, most of all where that element is among its competing phases.", "r²SCAN can give a metal moments that are too large, or that the real one lacks, and can choose the wrong order."], "structure": {"cell": {"a": 10.538, "b": 6.329, "c": 7.663, "beta": 111.27}, "sites": [["Y", "4i", 0.0048, 0, 0.2376], ["Y", "4i", 0.3084, 0, 0.6606], ["Y", "4i", 0.309, 0, 0.1504], ["Co", "4g", 0, 0.3272, 0], ["Cu", "4h", 0, 0.3081, 0.5]], "relaxed_in": "r²SCAN", "starting_structure": "a calculated one from the Alexandria database"}, "values": {"is_altermagnet": false, "largest_spin_moment_within_a_sphere_μB": 1.05}, "ground_state": {"method": "r²SCAN", "program": "dft", "energy_above_hull_meV_per_atom": 84, "magnetic_order": "antiferromagnetic"}, "notes_on_the_results": {"notes": ["In the calculated order, spins are parallel out to 4.14 Å, and opposed in all of the Co–Co pairs at 5.36 Å and in all at 6.15 Å. The real crystal's pattern can be another.", "It isn't an altermagnet, since a translation takes one spin's atoms to the other's, which makes the two spins' bands the same at every k-point. None of the orders that were searched is one."]}}